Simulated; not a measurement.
{"formula": "Ti2NiPtGe2", "space_group": "Pm", "property": "effective masses", "method": {"name": "r²SCAN without spin–orbit coupling or phonons, as the bare bands' conductivity masses, averaged over each edge's carriers at 300 K", "program": "The DFT code and BoltzTraP2 26.3.1", "known_error": "We have no test on the edges of a gap that may lie between d levels, whose masses depend strongly on the functional."}, "notes": ["A carrier's mass is the harmonic mean over directions.", "The distance to the next band is the least at one k-point, among the states within 0.1 eV of the edge.", "Spin–orbit coupling on its heavy atoms can change the masses markedly.", "Coordinates of k are in the reciprocal axes of the conventional cell.", "The remaining notes are on the crystal's structure and ground state.", "In an intermetallic compound, boride, carbide or silicide of a transition metal, the gap in r²SCAN can be too wide as well as too narrow."], "values": {"electron_mass_mₑ": 1.5, "electron_masses_by_direction_mₑ": {"at 2° from a": 0.95, "along b": 1.4, "at 2° from the normal to the ab plane": 5.6}, "electron_density_of_states_mass_mₑ": 1.6, "effective_density_of_conduction_states_at_300_K_per_cm3": 5.1e+19, "conduction_bottom_at": "zone-boundary point k = (0.5, 0.5, −0.5)", "distance_to_the_next_conduction_band_eV": 0.32, "hole_mass_mₑ": 1.8, "hole_masses_by_direction_mₑ": {"along b": 1.1, "along a": 1.5, "normal to the ab plane": 14}, "hole_density_of_states_mass_mₑ": 2.9, "effective_density_of_valence_states_at_300_K_per_cm3": 1.3e+20, "valence_top_at": "Γ", "distance_to_the_next_valence_band_eV": 0.01}, "structure": {"cell": {"a": 7.11, "b": 4.085, "c": 13.583, "beta": 99.67}, "sites": [["Ti", "1a", 0, 0, 0], ["Ti", "1a", 0.239, 0, 0.7487], ["Ti", "1a", 0.4857, 0, 0.4847], ["Ti", "1a", 0.7517, 0, 0.2477], ["Ti", "1b", 0.2315, 0.5, 0.2454], ["Ti", "1b", 0.4762, 0.5, 0.992], ["Ti", "1b", 0.737, 0.5, 0.7437], ["Ti", "1b", 0.9869, 0.5, 0.4853], ["Ni", "1a", 0.0544, 0, 0.184], ["Ni", "1a", 0.2985, 0, 0.9328], ["Ni", "1a", 0.8025, 0, 0.4277], ["Ni", "1b", 0.2992, 0.5, 0.4263], ["Pt", "1a", 0.5477, 0, 0.6777], ["Pt", "1b", 0.0501, 0.5, 0.679], ["Pt", "1b", 0.5521, 0.5, 0.1826], ["Pt", "1b", 0.8016, 0.5, 0.9341], ["Ge", "1a", 0.1158, 0, 0.3679], ["Ge", "1a", 0.3542, 0, 0.1175], ["Ge", "1a", 0.6021, 0, 0.8713], ["Ge", "1a", 0.8596, 0, 0.6073], ["Ge", "1b", 0.1219, 0.5, 0.8725], ["Ge", "1b", 0.3578, 0.5, 0.6065], ["Ge", "1b", 0.616, 0.5, 0.3731], ["Ge", "1b", 0.8767, 0.5, 0.1249]], "relaxed_in": "r²SCAN", "starting_structure": "a calculated one from the Open Quantum Materials Database"}, "ground_state": {"method": "r²SCAN", "program": "dft", "energy_above_hull_meV_per_atom": 23, "magnetic_order": "none"}, "run_times": {"this_property": ["r²SCAN single point with band energies, 6 runs (24 atoms, 70 k-points): from 51 s (bands at 46 k-points) to 3.9 min (bands at 320 k-points) on 16 vCPUs, summing to 13 min.", "BoltzTraP2, band interpolation and Boltzmann transport (24 atoms, 10 bands, 688 irreducible k-points): 31 s on 4 vCPUs (AMD EPYC).", "Together these used 3.5 vCPU-hours."]}}